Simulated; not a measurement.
{"formula": "Na2Pu2O7", "space_group": "C2/m", "property": "refractive index and optical absorption", "method": {"name": "r²SCAN by independent particles, moved to HSE06's gap, without excitons, local fields, phonons or spin–orbit coupling", "program": "dft", "known_error": "We have no test on magnets, and in our tests on 54 other crystals with direct gaps over 1.2 eV, it missed the refractive index measured below the gap by 3% on average."}, "notes": ["Spin–orbit coupling, which is left out, splits a partly filled f shell, and may change the gap and this spectrum markedly.", "The onsets share the error of HSE06's gap. We have no test on such magnets, and in our tests on four magnetic dioxides of actinides HSE06 missed the measured gap by 0.3 eV on average.", "The remaining notes are on the crystal's structure and ground state.", "A partly filled 5f shell has several states in r²SCAN, and a calculation can end in one that is up to 0.1 eV per atom above the lowest, with another gap and another ranking of the magnetic orders.", "r²SCAN puts the filled 5f levels of plutonium too high and the empty ones too low, so the real gap may be much wider than r²SCAN's, as it was by 1.5 to 2 eV in our tests of three dioxides.", "The ground state's two gaps alone don't show whether spin–orbit coupling has inverted the bands.", "With spin–orbit coupling a gap in r²SCAN is usually too narrow, unless the bands are inverted, so it needn't be nearer the real one than the gap without.", "r²SCAN can choose the wrong magnetic order, or give one to a crystal that really has none."], "caution": "Some of these results are doubtful; see the notes after them.", "structure": {"cell": {"a": 12.545, "b": 8, "c": 6.672, "beta": 110.92}, "sites": [["Na", "2a", 0, 0, 0], ["Na", "2b", 0, 0.5, 0], ["Na", "4h", 0, 0.2481, 0.5], ["Pu", "4e", 0.25, 0.25, 0], ["Pu", "4i", 0.2575, 0, 0.5448], ["O", "4i", 0.1021, 0, 0.4402], ["O", "4i", 0.2847, 0, 0.9242], ["O", "4i", 0.414, 0, 0.6346], ["O", "8j", 0.0956, 0.2133, 0.8988], ["O", "8j", 0.2409, 0.2861, 0.6926]], "relaxed_in": "r²SCAN", "starting_structure": "a guess, made by putting other elements into another crystal's structure, and relaxing or resizing it with learned potentials"}, "values": {"refractive_index_at_long_wavelengths": 2.23, "electronic_permittivity": 4.98, "refractive_index_at_589_nm": 2.45, "refractive_index_at_589_nm_by_polarisation": {"along c": 2.32, "perpendicular to the bc plane": 2.19, "along b": 2.96}, "birefringence_at_long_wavelengths": 0.33, "birefringence_at_589_nm": 0.769, "abbe_number": null, "onset_of_direct_absorption_at_1_per_μm_eV": 1.87, "onset_above_band_gap_eV": 0.01, "onset_of_direct_absorption_at_10_per_μm_eV": 1.89, "direct_absorption_at_589_nm_per_μm": 13, "efficiency_of_an_ideal_solar_cell_0.5_μm_thick_by_direct_absorption_percent": 25.2}, "ground_state": {"method": "r²SCAN", "program": "dft", "energy_above_hull_meV_per_atom": 0, "magnetic_order": "ferromagnetic", "kind_of_order_is_decided_in_this_method": false}, "notes_on_the_results": {"notes": ["Every transition is moved up by 1.51 eV, which makes the least direct gap 1.87 eV, as in HSE06. That is also its band gap, to within 0.02 eV.", "The transition across r²SCAN's least direct gap, at Γ, is weak: its Kane energy 2|p|²/m is 0.12 eV, as a mean over polarisations. No transition at that point up to 3.0 eV higher has a mean Kane energy of 1 eV. But absorption is strong just above that gap, so the transition across the least direct gap doesn't describe the edge.", "Some polarisation reaches 1 per μm at 1.87 eV, and at 3.26 eV all of them do, a spread of 1.38 eV. The first polarisation lies along c and the last perpendicular to the bc plane, 90° apart.", "Up to 9 eV, the mean ε₂, smoothed by 0.1 eV, has peaks of 3.3 at 2.4 eV, 2.8 at 4.6 eV and 3.7 at 7.1 eV.", "Light of 589 nm lies above the direct gap, so the index there is the real part of a complex one, which we haven't tested and which can change fast with the wavelength. The mean index doesn't rise from 656 nm to 486, where it is 3.17 and 2.26, so it has no Abbe number.", "Sunlight (AM1.5G) offers 17.9 mA/cm² above the band gap of 1.86 eV, of which a film 500 nm thick on a mirror, with no reflection at its front, absorbs 17.5. With only the radiative loss of a perfect absorber with that gap, a film's efficiency would be 25.2%. That is as uncertain as the absorption near the edge.", "The shift exceeds the gap that it corrects, so the strength of the absorption near the edge is uncertain. Where that absorption is strong, the index is uncertain too, even at long wavelengths. In a magnet one shift for all transitions is crude, and those within an ion's own shell, which colour many such crystals, are missing. With Pu, spin–orbit coupling could lower the edge by anything from almost nothing to about 1.2 eV, and no value from this spectrum is corrected for that. If p, d or f levels of Pu form a band edge, spin–orbit coupling mixes them, which can brighten a weak or forbidden transition, though not one that parity forbids, and can shrink the spread between polarisations. r²SCAN misplaces the f levels of Pu, so the transitions from or to them are unreliable.", "The remaining notes are on the crystal's structure and ground state.", "The ground state's moments on plutonium are the spins alone, without the orbital moments that spin–orbit coupling brings. The real moments on plutonium, and their order, may be quite different, or they may vanish.", "The magnetic order is undecided, since the lowest states are too close to rank with confidence."]}, "run_times": {"this_property": ["HSE06 single point with band energies, 2 runs (22 atoms, 3×3×3 k-mesh, bands at 6 k-points, spin-polarised): 8.2 to 10 min each on 16 vCPUs (Intel Xeon).", "PBEsol+U single point, 2 runs (22 atoms, 9 k-points, spin-polarised): 9 to 16 s each on 4 vCPUs (AMD EPYC).", "PBEsol+U search for the lowest filling of the orbitals (22 atoms, 9 k-points, spin-polarised, light settings): 60 s on 4 vCPUs (AMD EPYC).", "r²SCAN single point with independent-particle optics, 2 runs (22 atoms, 144 k-points, spin-polarised): 2.9 min (1 k-point for the optics, 74 empty bands) and 18 min (115 empty bands, k·p interpolation between the k-points) on 16 vCPUs (Intel Xeon).", "Together these used 11 vCPU-hours."]}}